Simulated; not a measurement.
{"formula": "Hf2NbIn", "space_group": "P4/mmm", "property": "surface energy and work function", "of": {"face": "(1 0 0)", "termination": "half a plane of Hf, with NbIn at 1.76 Å beneath it as cut"}, "method": {"name": "r²SCAN on a slab", "program": "dft", "known_error": "In our r²SCAN tests, work functions were 0.2 eV too low on average and up to 0.7 (37 faces of 16 crystals), and five elements' mean surface energies within 21% of measurement; compounds' are untested."}, "notes": ["The surface stress is rough: in our test on one face of a metal, it went from 0.8 to 1.9 N/m with the mesh and the thickness.", "The cut leaves half of one plane on each side, and a face that ends in a whole plane can have very different values.", "The slab is bare and stoichiometric. A learned potential (PET-OMat) chose its cut and starting positions, from which r²SCAN relaxed it. A reconstruction may have been missed, and no other thickness was tried.", "The values leave out spin–orbit coupling."], "structure": {"cell": {"a": 3.517, "c": 6.753}, "sites": [["Hf", "2g", 0, 0, 0.231], ["Nb", "1c", 0.5, 0.5, 0], ["In", "1d", 0.5, 0.5, 0.5]], "relaxed_in": "r²SCAN", "starting_structure": "a calculated one from the Open Quantum Materials Database", "slab": {"atoms": 32, "thickness_A": 14.1, "surface_cell": {"a": 3.52, "b": 13.51, "gamma": 90.0}}}, "values": {"surface_energy_J_per_m2": 2.1, "work_function_eV": 3.39, "tensile_surface_stress_averaged_over_directions_N_per_m": 1.1, "outer_atoms_move_out_from_slab_middle_A": {"Hf": -0.31}}, "ground_state": {"method": "r²SCAN", "program": "dft", "energy_above_hull_meV_per_atom": 0, "magnetic_order": "none"}, "notes_on_the_results": {"notes": ["The cut breaks 16.8 Hf–In (3.08 Å), 16.8 Hf–Nb (2.94 Å), 12.6 Hf–Hf (3.52 to 3.63 Å), 4.2 In–In (3.52 Å) and 4.2 Nb–Nb (3.52 Å) bonds per nm², for the two new faces together.", "Another cut of this face gives 2.01 J/m², as the mean of its two sides."]}, "run_times": {"this_property": ["The learned potential PET-OMat, first guess at the structure, which DFT may not use (4 atoms): 10 s on 4 vCPUs (Intel Xeon).", "The learned potential PET-OMat, screening and relaxations of candidate slabs, 3 runs (at most 112 atoms): from 21 s (1 face) to 2.1 min (14 faces) on 16 vCPUs, summing to 3.0 min.", "r²SCAN relaxation in a fixed cell (8 atoms, 121 k-points, cell with vacuum, 4 steps): 17 s on 4 vCPUs (Intel Xeon 6975P-C).", "r²SCAN relaxation in a fixed cell, 4 runs (cell with vacuum): from 48 s (16 atoms, 66 k-points, 4 steps) to 3.9 min (40 atoms, 33 k-points, 6 steps) on 16 vCPUs (Intel Xeon), summing to 7.5 min.", "r²SCAN single point, 6 runs: from 23 s (4 atoms, 2,560 k-points) to 84 s (8 atoms, 1,344 k-points) on 4 vCPUs (Intel Xeon), summing to 5.8 min.", "r²SCAN single point, 4 runs (cell with vacuum): from 50 s (16 atoms, 128 k-points) to 3.7 min (40 atoms, 64 k-points) on 16 vCPUs (Intel Xeon), summing to 6.9 min.", "Together these used 5.1 vCPU-hours.", "These runs were for 5 cuts of its faces together."]}}